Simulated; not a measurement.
{"formula": "Ca4MgAg", "space_group": "F-43m", "property": "electric field gradients and quadrupole couplings", "method": {"name": "r²SCAN", "program": "dft", "known_error": "In our tests on 74 crystals, 83 quadrupole couplings of various elements lay typically 10% from the measured ones, and within 25% four times in five, though small ones can be far off."}, "notes": ["The gradients are for atoms at rest. Vzz is the tensor's principal value of largest size. A coupling is the size of eQVzz/h, for the isotope's tabulated quadrupole moment Q (Stone, IAEA, INDC(NDS)-0833, 2021). A site's number counts its element's sites in the structure's order."], "caution": "Some of these results are doubtful; see the notes after them.", "structure": {"cell": {"a": 14.765}, "sites": [["Ca", "16e", 0.1009, 0.1009, 0.1009], ["Ca", "24f", 0.3112, 0, 0], ["Ca", "24g", 0.555, 0.25, 0.25], ["Mg", "16e", 0.3275, 0.3275, 0.3275], ["Ag", "16e", 0.892, 0.892, 0.892]], "relaxed_in": "r²SCAN", "starting_structure": "a guess, made by putting other elements into another crystal's structure, and relaxing or resizing it with learned potentials"}, "values": {"sites": {"Ca1": {"Vzz_1e21_V_per_m2": -0.03}, "Ca2": {"Vzz_1e21_V_per_m2": 0.52, "asymmetry": 1.0, "isotope": "43Ca", "quadrupole_coupling_size_MHz": 0.512, "highest_NQR_line_MHz": 0.098}, "Ca3": {"Vzz_1e21_V_per_m2": -1.67, "asymmetry": 0.06, "isotope": "43Ca", "quadrupole_coupling_size_MHz": 1.65, "highest_NQR_line_MHz": 0.353}, "Mg": {"Vzz_1e21_V_per_m2": -0.35, "asymmetry": 0.0, "Vzz_axis": "along ⟨111⟩", "isotope": "25Mg", "quadrupole_coupling_size_MHz": 1.68, "highest_NQR_line_MHz": 0.504}, "Ag": {"Vzz_1e21_V_per_m2": 6.04, "asymmetry": 0.0}}}, "ground_state": {"method": "r²SCAN", "program": "dft", "energy_above_hull_meV_per_atom": 0, "magnetic_order": "none"}, "notes_on_the_results": {"notes": ["Among the atoms of Mg, Vzz lies along 4 different directions.", "At Ca1, Ca2, Ca3 and Ag, a coarser mesh of k-points may change the gradient by up to a quarter, or by 0.04 × 10²¹ V/m² where it is small.", "At Ca1 the asymmetry comes out as 0.00, and 43Ca's coupling and highest NQR line as 0.032 and 0.007 MHz. Only Vzz is given as a value, and it shows only that the gradient is near zero, since in a metal so small a one may be mostly the k-mesh's noise.", "Where the asymmetry is near 1, Vzz's sign and axis say little.", "The remaining notes are on the crystal's structure and ground state.", "Learned potentials relaxed some other structures of this formula and put them higher, and DFT didn't calculate them, so one may still be lower."]}, "run_times": {"this_property": ["r²SCAN single point with electric field gradients, 2 runs (24 atoms): 14 s (5×5×5 k-mesh) and 21 s (6×6×6 k-mesh) on 16 vCPUs (AMD EPYC)."]}}